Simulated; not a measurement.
{"formula": "Sc4Bi3", "space_group": "I-43d", "property": "plasma frequency and Fermi velocity", "method": {"name": "r²SCAN+rVV10", "program": "The DFT code and BoltzTraP2 26.3.1", "known_error": "In our tests on 28 metals, its plasma frequencies missed the measured ones by 13% in the median and were mostly too high, most of all in the magnets Fe and FeSn, at 1.7 and 2.6 times the measured."}, "notes": ["BoltzTraP2 interpolated the bands from 413 irreducible k-points. The sums over the Fermi surface are at 300 K, without spin–orbit coupling. The plasma frequency is Drude's, unscreened. All electrons are taken to have one mean free path λ, which isn't calculated. Correlations that make electrons heavier are left out.", "These are the figures of the magnetic order that is given, and can change much with that order.", "The remaining notes are on the crystal's structure and ground state.", "r²SCAN+rVV10 can give a metal moments that are too large, or that the real one lacks, and can choose the wrong order."], "structure": {"cell": {"a": 8.871}, "sites": [["Sc", "16c", 0.0794, 0.0794, 0.0794], ["Bi", "12a", 0.375, 0, 0.25]], "relaxed_in": "r²SCAN+rVV10", "starting_structure": "a calculated one, made by putting other elements into a structure from the Materials Project or the Crystallography Open Database and relaxing it with the learned potential PET-OMat"}, "values": {"plasma_frequency_eV": 1.15, "rms_fermi_velocity_1e5_m_per_s": 1.99, "resistivity_times_mean_free_path_1e-16_ohm_m2": 78.4, "spin_polarisation_of_current_percent": 100}, "ground_state": {"method": "r²SCAN+rVV10", "program": "dft", "energy_above_hull_meV_per_atom": 16, "magnetic_order": "ferromagnetic"}, "notes_on_the_results": {"notes": ["The mean plasma frequency is 1.15 eV for the majority spin and 0.02 eV for the minority spin, which add in squares. In these sums the two spins have 0.32 and 0.00 states per eV and atom. With one relaxation time, the current's spin polarisation is 100%, in favour of the majority spin."]}, "run_times": {"this_property": ["r²SCAN+rVV10 single point with band energies, 9 runs (14 atoms, 7×7×7 k-mesh, spin-polarised): from 22 s (bands at 16 k-points) to 1.7 min (bands at 320 k-points) on 16 vCPUs (AMD EPYC), summing to 11 min.", "BoltzTraP2, band interpolation and Boltzmann transport, 5 runs (14 atoms): from 5 s (21 bands, 16 irreducible k-points) to 11 s (21 bands, 413 irreducible k-points) on 4 vCPUs, summing to 34 s.", "Together these used 2.9 vCPU-hours."]}}